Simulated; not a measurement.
{"material": "amorphous Ti₆₁Bi₃₉ oxide", "nominal_atomic_percent": {"Bi": 13.9, "O": 64.35, "Ti": 21.75}, "how_its_cells_were_made": "The learned potential PET-MAD-S 1.6 cooled 6 melts of about 101 atoms (starting temperature 3400 to 4200 K) at 76 to 93 K/ps, with its pressure corrected to DFT's, to 45% of their starting temperature, and then to 300 K in a few ps. VASP, in r²SCAN+rVV10 without spin, then relaxed each glass's atoms and volume at 0 K. Springs kept the hot anions from pairing. So fast a quench leaves more disorder than a real glass has, and the composition may really crystallise or unmix.", "cell": "Number 2 of 6. One cell's values scatter about the glass's.", "atoms_in_the_cell": {"Bi": 14, "O": 65, "Ti": 22}, "structure": {"method": "A learned potential's quench, last relaxed in r²SCAN+rVV10 by our DFT code.", "cubic_cell_side_angstrom": 10.978, "positions_angstrom": {"Bi": [[10.97, 6.72, 9.42], [5.81, 9.86, 6.52], [7.37, 0.02, 3.51], [2.58, 3.99, 3.32], [0.74, 8.97, 2.89], [8.36, 7.02, 2.42], [2.5, 0.69, 5.51], [8.52, 0.44, 8.79], [4.68, 1.92, 8.44], [8.83, 3.66, 0.4], [10.1, 6.17, 5.32], [3.48, 0.56, 1.99], [5.89, 5.87, 6.0], [5.95, 8.91, 10.43]], "O": [[6.65, 2.09, 4.17], [5.04, 4.79, 10.97], [7.62, 4.35, 9.78], [7.36, 5.17, 4.63], [6.63, 1.11, 7.88], [10.25, 10.6, 10.79], [4.63, 0.97, 5.87], [7.57, 10.53, 10.89], [2.84, 3.32, 9.65], [4.86, 7.34, 0.69], [1.19, 7.41, 1.03], [9.33, 9.1, 7.14], [3.47, 8.97, 2.0], [7.0, 7.73, 6.5], [6.87, 5.42, 1.92], [5.09, 4.1, 3.58], [9.28, 8.26, 9.79], [0.39, 7.8, 5.96], [8.26, 1.82, 10.42], [0.57, 2.44, 4.77], [4.66, 5.39, 8.33], [1.17, 4.77, 0.05], [1.84, 9.71, 6.66], [9.65, 6.04, 0.94], [9.09, 2.18, 5.0], [10.18, 4.38, 9.31], [7.51, 0.15, 5.74], [0.44, 4.08, 2.56], [4.05, 8.62, 5.68], [9.88, 1.63, 2.09], [5.83, 9.69, 4.17], [0.98, 5.12, 5.29], [5.11, 7.09, 3.39], [2.97, 10.39, 3.89], [3.0, 6.39, 10.28], [1.6, 5.29, 8.33], [8.77, 2.45, 7.54], [2.4, 7.7, 4.08], [3.03, 3.04, 1.41], [6.05, 3.19, 6.31], [7.43, 8.25, 0.96], [10.65, 10.0, 4.56], [4.16, 8.24, 8.38], [2.75, 9.3, 10.44], [3.39, 3.53, 5.88], [5.25, 1.42, 10.44], [3.2, 5.63, 1.83], [10.71, 0.58, 6.87], [3.44, 1.93, 3.75], [10.86, 6.74, 3.2], [8.92, 4.06, 3.06], [7.12, 5.19, 7.61], [0.39, 2.14, 10.39], [2.99, 6.26, 6.52], [7.13, 9.48, 8.54], [7.08, 2.82, 1.53], [0.99, 3.02, 7.49], [9.41, 6.44, 7.87], [3.65, 0.06, 8.29], [9.68, 8.93, 1.94], [6.73, 7.1, 9.47], [1.31, 0.23, 1.71], [5.93, 0.37, 1.93], [1.64, 7.89, 8.38], [9.79, 4.29, 6.46]], "Ti": [[6.12, 5.4, 9.49], [2.29, 7.84, 5.87], [0.0, 0.95, 0.74], [6.69, 1.3, 0.5], [1.98, 4.5, 6.61], [0.34, 5.79, 1.64], [3.17, 4.38, 0.16], [7.47, 1.96, 6.16], [8.98, 9.29, 0.28], [10.5, 2.32, 6.35], [3.2, 6.53, 8.49], [8.81, 4.5, 8.0], [6.98, 3.98, 3.26], [4.88, 2.64, 4.95], [2.8, 9.42, 8.59], [5.05, 6.03, 1.88], [2.94, 7.87, 0.58], [10.84, 9.72, 6.28], [4.19, 8.67, 3.8], [10.18, 2.81, 3.47], [1.0, 3.57, 9.42], [8.14, 7.99, 7.98]]}}, "density": {"method": "The volume that VASP's r²SCAN+rVV10 gave after the learned potential's quench.", "known_error": "It was 4% from the measured density (root mean square) in 45 oxide glasses and dense films.", "g_per_cm3": 6.3}, "thermal_conductivity": {"method": "Calculated by the harmonic theory of Allen and Feldman, in r²SCAN+rVV10 without spin, by our plane-wave PAW DFT code. That relaxed the cell's atoms again at its volume, to 0.003 eV/Å, and found its force constants by perturbation theory, at 500 eV and Γ. They were interpolated to 4×4×4 wavevectors, with the long-ranged forces of the Born charges. A mode's diffusivity sums its couplings to the others by the heat flux, and we gave that sum's delta function a Gaussian's standard deviation of 1 meV, which is four spacings of the lower half of the modes. The modes have Bose–Einstein statistics, and the structure is frozen at every temperature. Anharmonicity, the long free paths of sound waves, any electrons' heat and a film's interfaces are left out.", "known_error": "It usually reads low, and it failed its check on films. For about 55 bulk oxide glasses at room temperature, it gave a median 0.8 of the measured value, and 0.65 to 1.1 for eight in ten. About a quarter of those were measured as diffusivities, which we multiplied by our own heat capacities. For 19 oxide and nitride films the median was 0.8 too, but that range was 0.5 to 1.6, and it predicted the changes between one laboratory's films no better than assuming none. In–Zn and In–Ga–Zn oxides read 0.45 to 0.75, and no oxide of Hf or Zr could be checked. Other temperatures are nearly unchecked, and the cold values can be much lower still, as Si₃N₄'s was at 100 K.", "at_300_k_w_per_m_k": 0.844, "along_x_y_and_z_at_300_k_w_per_m_k": [0.829, 0.838, 0.866], "by_temperature_w_per_m_k": {"100 K": 0.377, "150 K": 0.551, "200 K": 0.682, "250 K": 0.777, "300 K": 0.844, "400 K": 0.929, "500 K": 0.977, "600 K": 1.01}}, "dielectric_response": {"method": "Perturbation theory in r²SCAN+rVV10 by our DFT code, on a shifted 2×2×2 mesh, with the ions' part from the harmonic modes at Γ. One soft mode can dominate that part in a cell.", "known_error": "These weren't themselves checked against measurements. In 356 oxide cells both constants were a median 2% above those of a method in VASP, whose static constant erred by about 25% against measured oxides. That one was 1.6 to 1.8 times too high for five of nine films with much La or Zr, and only 0.4 to 0.6 of the four highest measured constants, those of Nb₂O₅, SrTa₂O₆, LaLuO₃ and a bismuth borate.", "electronic_dielectric_constant": 5.68, "static_dielectric_constant": 42.7, "mean_born_charges_e": {"Bi": 4.63, "O": -2.78, "Ti": 5.25}}, "run_times": ["r²SCAN+rVV10 relaxation, perturbation theory with a field and Allen–Feldman sums in our DFT code (101 atoms): 675 s on 16 vCPUs (AMD EPYC)."]}